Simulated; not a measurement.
{"formula": "HfNiCu", "space_group": "Cmmm", "property": "plasma frequency and Fermi velocity", "method": {"name": "r²SCAN", "program": "The DFT code and BoltzTraP2 26.3.1", "known_error": "In our tests on 28 metals, its plasma frequencies missed the measured ones by 13% in the median and were mostly too high, most of all in the magnets Fe and FeSn, at 1.7 and 2.6 times the measured."}, "notes": ["BoltzTraP2 interpolated the bands from 372 irreducible k-points. The sums over the Fermi surface are at 300 K, without spin–orbit coupling. The plasma frequency is Drude's, unscreened. All electrons are taken to have one mean free path λ, which isn't calculated. Correlations that make electrons heavier are left out."], "structure": {"cell": {"a": 4.597, "b": 8.175, "c": 4.579}, "sites": [["Hf", "2a", 0, 0, 0], ["Hf", "2c", 0.5, 0, 0.5], ["Ni", "4i", 0, 0.3345, 0], ["Cu", "4j", 0, 0.1756, 0.5]], "relaxed_in": "r²SCAN", "starting_structure": "a calculated one from the Alexandria database"}, "values": {"plasma_frequency_eV": 4.13, "rms_fermi_velocity_1e5_m_per_s": 5.24, "resistivity_times_mean_free_path_1e-16_ohm_m2": 16.0, "lowest_plasma_frequency_eV": 3.53, "highest_plasma_frequency_eV": 4.51, "resistivity_times_mean_free_path_along_best_axis_1e-16_ohm_m2": 14.5, "resistivity_times_mean_free_path_along_worst_axis_1e-16_ohm_m2": 19.4}, "ground_state": {"method": "r²SCAN", "program": "dft", "energy_above_hull_meV_per_atom": 63, "magnetic_order": "none"}, "notes_on_the_results": {"notes": ["The plasma frequency is 4.51 eV along a, 4.28 along c and 3.53 along b, with a root mean square of 4.13. On their own k-mesh, these sums have 0.34 states per eV and atom at the Fermi level.", "The resistivity times λ is 14.5 × 10⁻¹⁶ Ω m² along a, 15.0 along c and 19.4 along b, with a harmonic mean of 16.0.", "The remaining notes are on the crystal's structure and ground state.", "The crystal lies 63 meV per atom above another structure of this formula, one built by analogy with a form of ScNiCu, in space group Cmcm."]}, "run_times": {"this_property": ["r²SCAN single point with band energies, 2 runs (6 atoms, 560 k-points): 29 s (bands at 155 k-points) and 37 s (bands at 320 k-points) on 4 vCPUs (Intel Xeon).", "r²SCAN single point with band energies (6 atoms, 560 k-points, bands at 372 k-points): 13 s on 16 vCPUs (Intel Xeon).", "BoltzTraP2, band interpolation and Boltzmann transport, 2 runs (6 atoms, 3 bands): 3 s (155 irreducible k-points) and 4 s (372 irreducible k-points) on 4 vCPUs (Intel Xeon).", "Together these used 8.3 vCPU-minutes."]}}